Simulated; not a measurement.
{"material": "amorphous B₇₁Si₁₂H₉C₈ at 2.463 g/cm³", "family": "covalent amorphous films", "design": {"base": "B", "second": "H", "second_percent": 9, "third": "Si", "third_percent": 12, "fourth": "C", "fourth_percent": 8, "packing": 103}, "nominal_atomic_percent": {"B": 71.0, "C": 8.0, "H": 9.0, "Si": 12.0}, "method": "One cell of this glass, which learned potentials quenched from the melt and DFT then relaxed. One cell's values scatter about the glass's. Springs hindered gas molecules from forming while it was hot, and where there is Si they also hinder any O from bonding to C or H. The density is an input. So fast a quench leaves far more dangling bonds than a real film has, and the composition may really crystallise or unmix. VASP then calculated the cells in r²SCAN+rVV10 at one k-point, without spin. A cell counts as relaxed if no force is over 0.15 eV/Å. A learned potential proposes how the ions follow a strain or a field, and directions in which it slides are pinned. That can leave one cell's modulus a fifth too high. The moduli are Voigt's averages, an upper bound. Neighbours are counted within 0.4 Å of the sum of their covalent radii but not across four-membered rings, and their means are over the atoms other than hydrogen. The mean bond length averages each kind of bond's median, and leaves out bonds to hydrogen. The formation energy is from the elements' crystals and molecules, whose runs had their own cutoff and k-meshes, with no correction. The electrons' responses are plain r²SCAN's. The spectrum is of independent electrons on a finer mesh, with the empty bands raised by HSE06's shift. The index is at 633 nm, from ε∞ in a finite field, with that spectrum's dispersion. A defect's absorption can pull a cell's index below √ε∞.", "check_against_measurements": {"summary": "Against measurements on deposited films, at their measured densities, this method's mean error, and its root-mean-square error in a change, were: Young's modulus 15% high and 31% (9 cases, and 4 with no value); index 31% high and 76% (10 cases, and 7 with no value); dielectric constant κ 4% low and 23% (13 cases, and 1 with no value). Over amorphous materials of all sorts, they were 1% high and 2% for 50 bond lengths, and 1% high and 13% for 53 coordination numbers. The index did no better than predicting no change. No formation energy or thermal conductivity was compared.", "properties": {"Young's modulus": {"bar": "missed, with an error in a change of 31%, against a bar of 22% and 143% for predicting no change", "least_change_taken_as_resolved": "37%"}, "dielectric constant κ": {"bar": "missed, with an error in a change of 23%, against a bar of 15% and 40% for predicting no change", "least_change_taken_as_resolved": "27%"}, "mean bond length": {"bar": "missed, with an error in a change of 2.7% among films, against a bar of 2% and 22% for predicting no change", "least_change_taken_as_resolved": "4%"}, "mean coordination number": {"bar": "missed, with an error in a change of 13% (15% among films), against a bar of 10% and 69% for predicting no change", "least_change_taken_as_resolved": "17%"}}, "failed": {"refractive index": "an error in a change of 76%, against a bar of 3.5% and 18% for predicting no change"}}, "atoms_in_the_cell": {"B": 75, "C": 9, "H": 9, "Si": 13}, "density_g_per_cm3": 2.463, "youngs_modulus_gpa": 275.671, "mean_coordination": 5.557, "mean_bond_length_angstrom": 1.822, "formation_energy_ev_per_atom": 0.225, "pressure_gpa": 2.766, "bulk_modulus_gpa": 162.775, "shear_modulus_gpa": 113.19, "failures": [], "structure_from_the_learned_potential": {"cubic_cell_side_angstrom": 9.553, "positions_angstrom": {"B": [[4.126, 6.038, 7.212], [7.226, 4.263, 2.431], [7.334, 7.346, 1.716], [7.757, 3.174, 3.785], [1.795, 7.464, 7.31], [0.737, 0.526, 2.361], [6.518, 2.013, 4.414], [7.739, 8.69, 2.931], [1.187, 8.809, 3.457], [4.576, 0.009, 1.677], [5.711, 5.902, 7.717], [6.85, 7.142, 8.754], [1.485, 3.538, 3.366], [0.242, 6.013, 2.393], [8.754, 6.716, 8.944], [3.494, 1.223, 5.707], [1.894, 4.802, 5.724], [7.931, 5.847, 2.387], [3.558, 3.77, 1.316], [1.496, 2.045, 2.337], [1.712, 1.274, 6.188], [1.369, 5.718, 7.217], [2.659, 8.677, 8.491], [8.88, 6.253, 3.855], [0.258, 3.259, 1.968], [9.044, 5.073, 9.453], [3.756, 1.037, 0.655], [7.641, 1.823, 1.538], [1.17, 2.441, 0.653], [3.061, 2.92, 2.8], [9.371, 5.476, 7.84], [2.761, 6.19, 8.194], [3.142, 8.931, 0.905], [4.687, 8.703, 3.161], [6.236, 8.377, 3.835], [2.908, 4.76, 7.17], [8.219, 4.929, 6.695], [8.778, 6.482, 1.037], [4.473, 7.901, 1.618], [5.999, 7.523, 0.668], [2.811, 2.252, 1.196], [0.103, 9.413, 0.766], [3.529, 7.661, 7.325], [8.481, 0.337, 1.909], [2.32, 4.953, 0.859], [1.736, 0.8, 8.057], [5.827, 5.949, 9.466], [3.383, 0.69, 8.597], [6.684, 4.425, 7.341], [1.48, 8.673, 1.653], [8.213, 0.852, 0.172], [0.386, 7.709, 0.561], [6.673, 7.479, 7.112], [4.301, 9.041, 6.178], [2.903, 1.888, 7.358], [2.419, 3.467, 9.515], [8.158, 4.13, 8.258], [6.176, 3.782, 3.987], [0.511, 1.171, 9.239], [3.432, 5.487, 5.556], [8.999, 8.045, 4.158], [6.049, 8.697, 8.657], [6.845, 5.909, 6.416], [8.277, 6.675, 7.155], [4.399, 0.982, 7.198], [2.163, 7.631, 0.373], [3.709, 7.301, 5.575], [6.707, 4.606, 9.081], [4.432, 8.939, 7.991], [0.819, 7.116, 3.602], [7.365, 7.093, 3.442], [0.782, 4.16, 0.555], [9.116, 0.152, 3.558], [4.474, 6.392, 0.807], [2.672, 4.664, 2.557]], "C": [[8.241, 3.071, 2.211], [1.091, 4.742, 2.112], [4.423, 6.238, 4.603], [1.064, 3.704, 4.919], [2.912, 6.254, 0.229], [0.638, 2.391, 5.708], [6.883, 0.498, 8.887], [7.061, 1.18, 5.75], [2.626, 3.365, 7.921]], "H": [[8.812, 8.295, 5.3], [0.172, 2.75, 6.636], [8.454, 2.991, 8.25], [8.936, 7.38, 6.496], [6.097, 3.462, 6.886], [1.352, 0.126, 6.072], [8.966, 1.603, 8.757], [8.866, 9.147, 7.51], [1.549, 3.363, 7.712]], "Si": [[8.922, 4.519, 4.91], [6.25, 0.684, 2.884], [3.079, 9.16, 4.353], [6.308, 1.445, 7.369], [8.685, 1.566, 4.88], [5.813, 1.491, 0.564], [1.718, 6.781, 5.34], [0.466, 8.613, 8.263], [5.522, 4.304, 1.193], [6.267, 8.899, 5.721], [3.815, 6.288, 2.858], [6.144, 5.735, 4.588], [4.423, 2.441, 4.243]]}}, "structure_relaxed_by_dft": {"cubic_cell_side_angstrom": 9.553, "positions_angstrom": {"B": [[4.127, 5.959, 7.284], [7.277, 4.269, 2.369], [7.341, 7.332, 1.698], [7.745, 3.133, 3.761], [1.804, 7.476, 7.33], [0.724, 0.514, 2.358], [6.404, 2.066, 4.382], [7.701, 8.67, 2.899], [1.103, 8.79, 3.443], [4.602, 0.046, 1.645], [5.699, 5.749, 7.741], [6.948, 7.176, 8.83], [1.487, 3.544, 3.367], [0.237, 5.991, 2.45], [8.827, 6.699, 8.966], [3.469, 1.192, 5.727], [1.935, 4.815, 5.721], [7.948, 5.838, 2.353], [3.546, 3.792, 1.325], [1.507, 2.037, 2.334], [1.802, 1.401, 6.202], [1.386, 5.713, 7.225], [2.692, 8.622, 8.475], [8.814, 6.236, 3.87], [0.278, 3.247, 1.96], [9.055, 5.044, 9.468], [3.736, 1.056, 0.614], [7.632, 1.831, 1.489], [1.17, 2.422, 0.621], [3.061, 2.929, 2.801], [9.378, 5.437, 7.827], [2.781, 6.192, 8.224], [3.183, 8.975, 0.828], [4.633, 8.805, 3.159], [6.201, 8.418, 3.818], [2.925, 4.741, 7.184], [8.215, 4.91, 6.707], [8.805, 6.476, 1.032], [4.543, 7.924, 1.625], [5.987, 7.557, 0.651], [2.828, 2.264, 1.184], [0.07, 9.424, 0.733], [3.539, 7.617, 7.29], [8.44, 0.335, 1.873], [2.322, 4.982, 0.889], [1.732, 0.773, 7.921], [5.821, 5.982, 9.496], [3.409, 0.634, 8.56], [6.667, 4.371, 7.293], [1.436, 8.692, 1.634], [8.228, 0.878, 0.134], [0.377, 7.721, 0.537], [6.658, 7.483, 7.177], [4.324, 8.995, 6.184], [2.977, 1.916, 7.405], [2.421, 3.477, 9.53], [8.135, 4.109, 8.262], [6.339, 3.925, 3.999], [0.501, 1.166, 9.156], [3.502, 5.491, 5.608], [8.945, 8.043, 4.174], [6.059, 8.655, 8.646], [6.843, 5.94, 6.461], [8.273, 6.668, 7.247], [4.427, 0.921, 7.179], [2.165, 7.664, 0.422], [3.664, 7.462, 5.469], [6.6, 4.613, 8.972], [4.452, 8.896, 8.0], [0.776, 7.092, 3.71], [7.361, 7.096, 3.43], [0.796, 4.16, 0.559], [9.067, 0.141, 3.515], [4.469, 6.41, 0.827], [2.688, 4.668, 2.58]], "C": [[8.259, 3.079, 2.145], [1.098, 4.735, 2.132], [4.435, 6.29, 4.632], [1.04, 3.719, 4.912], [2.912, 6.282, 0.256], [0.651, 2.369, 5.685], [6.903, 0.482, 8.854], [7.052, 1.207, 5.704], [2.667, 3.371, 7.944]], "H": [[8.7, 8.323, 5.309], [0.172, 2.687, 6.631], [8.432, 2.969, 8.267], [8.917, 7.406, 6.6], [6.103, 3.464, 6.72], [1.359, 0.255, 6.682], [8.98, 1.568, 8.638], [8.868, 9.15, 7.468], [1.592, 3.348, 7.711]], "Si": [[8.875, 4.51, 4.915], [6.305, 0.678, 2.8], [2.952, 9.098, 4.376], [6.331, 1.405, 7.342], [8.675, 1.565, 4.83], [5.786, 1.429, 0.509], [1.732, 6.824, 5.384], [0.421, 8.602, 8.277], [5.518, 4.278, 1.179], [6.279, 8.883, 5.709], [3.854, 6.28, 2.903], [6.171, 5.855, 4.631], [4.358, 2.307, 4.261]]}}, "run_times": ["melt and quenches on learned NEPs in LAMMPS, and an anneal on PET-MAD-S 1.6, 6 runs (106 to 110 atoms): 5,676 to 5,996 s each on 4 vCPUs (AMD EPYC).", "r²SCAN+rVV10 relaxation in VASP, 6 runs (106 to 110 atoms): 427 to 2,047 s each on 16 vCPUs (AMD EPYC, Intel Xeon).", "r²SCAN response to a field in VASP, 2 runs (107 to 110 atoms): 942 to 988 s each on 16 vCPUs (AMD EPYC, Intel Xeon).", "r²SCAN+rVV10 force constants in VASP, 2 runs (107 to 110 atoms): 498 to 1,041 s each on 16 vCPUs (AMD EPYC, Intel Xeon).", "r²SCAN+rVV10 elastic constants in VASP, 6 runs (106 to 110 atoms): 527 to 1,629 s each on 16 vCPUs (AMD EPYC, Intel Xeon).", "HSE06 levels in VASP, 4 runs (107 to 110 atoms): 55 to 61 s each on 16 vCPUs (AMD EPYC, Intel Xeon).", "r²SCAN optical spectrum in VASP, 4 runs (107 to 110 atoms): 173 to 291 s each on 16 vCPUs (AMD EPYC).", "r²SCAN response to a field in VASP, with no result, 2 runs: 1,541 to 3,025 s each on 16 vCPUs (AMD EPYC, Intel Xeon)."]}